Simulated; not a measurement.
{"formula": "Fe3Pd4Cu", "space_group": "P4/mmm", "property": "electric field gradients and quadrupole couplings", "method": {"name": "r²SCAN", "program": "our DFT code", "known_error": "In our tests on 74 crystals, none a known magnet or with a U, 83 quadrupole couplings lay typically 10% from the measured ones, but small ones can be far off, and in four salts with nearly degenerate d orbitals Fe's Mössbauer splittings were mostly 1.6 to 3 times too large."}, "notes": ["The gradients are for atoms at rest. Vzz is the tensor's principal value of largest size. A coupling is the size of eQVzz/h, for the isotope's tabulated quadrupole moment Q (Stone, IAEA, INDC(NDS)-0833, 2021). A site's number counts its element's sites in the structure's order.", "The gradients are those of the magnetic state, whose order, uneven filling of the orbitals or slight distortion can give a site a gradient or an asymmetry that the structure's symmetry forbids. Where it makes a site's atoms differ, the largest is given. An NQR line leaves out the hyperfine field of that order, which would split it.", "The remaining notes are on the crystal's structure and ground state.", "r²SCAN puts the magnetic metals Cr, Fe and Co too low in energy beside many of their compounds, so one that has been made can seem unstable, most of all where that element is among its competing phases.", "r²SCAN can give a metal moments that are too large, or that the real one lacks, and can choose the wrong order."], "caution": "Some of these results are doubtful; see the notes after them.", "structure": {"cell": {"a": 2.73, "c": 14.589}, "sites": [["Fe", "1a", 0, 0, 0], ["Fe", "2g", 0, 0, 0.2535], ["Pd", "2h", 0.5, 0.5, 0.1265], ["Pd", "2h", 0.5, 0.5, 0.3772], ["Cu", "1b", 0, 0, 0.5]], "relaxed_in": "r²SCAN", "starting_structure": "a calculated one, made by putting other elements into a structure from the Materials Project or the Crystallography Open Database and relaxing it with the learned potential PET-OMat"}, "values": {"sites": {"Fe1": {"Vzz_1e21_V_per_m2": 3.75, "asymmetry": 0.0}, "Fe2": {"Vzz_1e21_V_per_m2": 2.97, "asymmetry": 0.0}, "Pd1": {"Vzz_1e21_V_per_m2": 2.43, "asymmetry": 0.0, "isotope": "105Pd", "quadrupole_coupling_size_MHz": 38.7, "highest_NQR_line_MHz": 11.6}, "Pd2": {"Vzz_1e21_V_per_m2": 4.68, "asymmetry": 0.0, "isotope": "105Pd", "quadrupole_coupling_size_MHz": 74.7, "highest_NQR_line_MHz": 22.4}, "Cu": {"Vzz_1e21_V_per_m2": -0.65, "asymmetry": 0.0, "Vzz_axis": "along c", "isotope": "63Cu", "quadrupole_coupling_size_MHz": 3.47, "highest_NQR_line_MHz": 1.73}}}, "ground_state": {"method": "r²SCAN", "program": "our DFT code", "energy_above_hull_meV_per_atom": 22, "magnetic_order": "ferromagnetic"}, "notes_on_the_results": {"notes": ["By Löwdin's projections, Cu's d orbitals hold 9.78 electrons, and dxy + dx²−y² − (dxz + dyz)/2 − dz² is 0.00, with z along the axis of Vzz. These counts move charge from anions to cations, so they compare only between sites with like neighbours, and to about 0.03 electron. A positive imbalance makes Vzz more positive, but uneven p orbitals, which aren't counted, often outweigh it.", "The gradient at Pd1 and Pd2 is what is left of large parts that cancel. In our repeats of gradients over 0.3 × 10²¹ V/m² that passed our other checks, our DFT code's and VASP's sizes differed by over a quarter at 3 of 36 sites of Pd and 12 of 55 of Pt.", "At Fe1, Fe2, Pd1 and Pd2, a coarser mesh of k-points may change the gradient by up to a quarter, or by 0.04 × 10²¹ V/m² where it is small."]}, "run_times": {"this_property": ["Our DFT code, r²SCAN single point with electric field gradients, 2 runs (8 atoms, spin-polarised): 42 s (1,734 k-points) and 73 s (3,528 k-points) on 16 vCPUs (AMD EPYC).", "Our DFT code, r²SCAN single point (8 atoms, 784 k-points, spin-polarised): 2.1 min on 4 vCPUs (AMD EPYC).", "Together these used 39 vCPU-minutes."]}}